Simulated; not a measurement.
{"material": "amorphous In₂O₃", "defect": "interstitial Ni", "method": "These results are calculated by density functional theory, in the hybrid HSE06 unless a key names another functional. The film is modelled by 6 periodic cells, with no surface, which were chosen from 8 for a low energy and a wide gap. First the learned potential PET-MAD-S 1.6 quenched them from the melt at about 60 K/ps, with springs to keep hot anions from pairing. r²SCAN then aged each by keeping whichever of over 100 local disturbances lowered it, and r²SCAN+rVV10 relaxed it to zero stress. Plain r²SCAN then relaxed its atoms once more. Each site is a random hollow of a cell. The film only relaxes about the defect, and isn't melted or annealed with it, so an impurity that was there during growth may be bonded otherwise. The search can move the defect by a bond or more, and to another place at each charge. Our plane-wave PAW DFT code relaxed each charge at fixed volume and spin, first in r²SCAN (500 eV) from distorted starts and from the neighbouring charges' structures, and then in HSE06 (450 eV) from the best of those, and at some sites also from the bond that two holes make in the cell with nothing added, at the k-point (¼, ¼, ¼), with Γ too for the band edges. Spin–orbit coupling and zero-point motion are left out. Charged cells have Kumagai and Oba's correction, and vertical levels that of Gake et al., both in our own code, with the film's dielectric constants from perturbation theory in r²SCAN, at Γ in one to three of its cells. A carrier that is trapped away from the defect gets a point charge of its own, even in a neutral cell. Where such a neutral has one pair and no spin, the defect's point charge is shifted by the dipole of the ions' moves. With a distant carrier the correction is rough, and can be off by more than the error stated below.", "known_error": "In our tests, mostly on vacancies, H and main-group guests in oxides and nitrides, a site's thermodynamic level in HSE06 moved by 0.05 eV in VASP at the same structures (root mean square), by 0.2 in a cell four times as large, and by 0.2 with 60% more starts, which moved a mean of six sites by 0.1. Most hardly moved, and a few by 1 eV or more. Those starts moved HSE06's vertical levels by 0.4 eV, and formation energies in both HSE06 and r²SCAN by 0.2, apart from two sites in Si₃N₄. Where we compared them, HSE06's gaps of such cells lay from about 1.5 eV under measured ones (SiO₂ and AlN) to about 1 over (Nb₂O₅), so whether a level near an edge is in a real film's gap isn't settled.", "check_against_measurements": "In HSE06, eleven vertical levels in amorphous oxides were 0.9 eV from measured absorption, photoemission and detrapping energies (root mean square), which misses our bar of 0.6, though an absorption also has the attraction that these leave out. The error in a change was 1.2 eV, against 2.1 for predicting none. HSE06's thermodynamic levels in two silicate glasses failed against redox potentials in melts: under 80% of pairs were in order, and changes were worse than predicting none. A melt compensates each charge and these cells don't, and the errors follow the defect's charge, by about 1 eV for each unit.", "definitions": "A level is the Fermi level at which two relaxed charges are equal in energy, whatever barrier lies between them. A vertical level keeps the atoms of its first charge, and has no attraction between electron and hole. Each method's edges are its own highest filled and lowest empty levels of the same cell with nothing added. They can be tail states, and they and the film's own traps can lie on the miscoordinated atoms that a fast quench leaves. U is the level at which a charge gains an electron less that at which it loses one. It is given only at sites where every carrier is on or beside the defect, and the spin on the Ni changes in both steps with no bond between anions made or broken, so its mean needn't be the difference of the mean levels. A carrier counts as spread if under about half of it lies in a sphere of 15 atoms' volume. So small a cell can't hold a shallow, hydrogen-like state. A state with no unpaired electron is spin-restricted. Some vertical levels' final states were also tried with two unpaired electrons, of parallel or opposed spins, and the lowest that is on or beside the defect counts. Each method has its own state of each charge, which is the lowest that it found before any correction, except that one with a spread carrier has to be 0.7 eV lower to count, and one with a carrier trapped elsewhere 0.5 eV. Charges that weren't tried can be lower, as the film itself can trap further carriers. A bond is any contact within 0.45 Å of the covalent radii's sum that no third atom bridges at over 80°. But two cations, or two anions, that have two N or O neighbours in common count as bonded only if they share a filled orbital near the gap. Formation energies have the Fermi level at the method's own valence edge, and exchange atoms with fcc Ni. They leave out what the glass itself gained, where undoing the defect shows a gain. If the Ni held all the change, its formal valence would be the charge. An atom's spin or share is that in its Voronoi cell. Where a state lists contacts between the film's cations, two that have an N or O neighbour in common appear only if they share a filled orbital near the gap. A real bond can be missing from that list.", "charges_tried": ["+4", "+3", "+2", "+1", "0"], "site": "5 of 6", "place_angstrom": [1.3, 6.33, 6.0], "the_host_cells_atoms_by_number_of_bonds_in_r2scan": {"In": {"4": 1, "5": 16, "6": 25}, "O": {"3": 18, "4": 45}}, "structure_before_relaxing_made_from_the_r2scan_host": {"lattice_angstrom": [[11.082, 0.088, -0.515], [0.084, 11.219, 0.023], [-0.516, 0.017, 11.372]], "positions_angstrom": {"In1": [3.21, 7.1, 1.6], "In2": [7.76, 7.06, 2.15], "In3": [7.23, 2.77, 7.62], "In4": [1.59, 1.68, 11.07], "In5": [4.67, 5.06, 7.81], "In6": [4.17, 2.0, 8.85], "In7": [0.44, 5.51, 0.31], "In8": [4.69, 6.57, 4.82], "In9": [-0.03, 9.4, 11.03], "In10": [6.62, 4.74, 10.38], "In11": [10.27, 2.87, 4.94], "In12": [2.03, 4.19, 6.14], "In13": [7.79, 0.8, 4.27], "In14": [5.88, 9.59, 2.87], "In15": [7.46, 8.31, 5.59], "In16": [10.37, 0.81, 7.76], "In17": [8.93, 3.39, 1.87], "In18": [9.41, 5.43, 7.63], "In19": [0.04, 0.72, 2.55], "In20": [10.26, 8.63, 7.57], "In21": [7.61, 4.67, 4.9], "In22": [3.17, 10.27, 1.17], "In23": [5.38, -0.2, 6.3], "In24": [1.41, 6.4, 8.99], "In25": [2.42, 9.97, 8.76], "In26": [5.77, 4.24, 2.2], "In27": [1.27, 4.18, 2.99], "In28": [5.88, 1.47, 0.74], "In29": [9.35, 2.78, 10.25], "In30": [10.54, 6.9, 4.77], "In31": [8.58, 10.85, 1.21], "In32": [5.67, 8.15, 8.27], "In33": [0.11, 8.11, 2.44], "In34": [7.49, 10.87, 8.99], "In35": [2.67, 9.39, 4.57], "In36": [10.71, 10.42, 4.84], "In37": [3.27, 1.39, 3.31], "In38": [5.89, 9.52, -0.27], "In39": [2.15, 0.8, 6.39], "In40": [2.9, 4.56, 11.06], "In41": [8.24, 7.45, 10.25], "In42": [4.92, 3.01, 5.35], "O43": [6.7, 10.21, 4.72], "O44": [1.82, 8.74, 1.4], "O45": [0.97, 8.45, 9.26], "O46": [10.6, 10.17, 0.95], "O47": [9.93, 4.34, 0.31], "O48": [9.5, 8.92, 5.66], "O49": [8.37, 2.82, 3.85], "O50": [9.68, 10.19, 8.94], "O51": [6.86, 9.66, 7.29], "O52": [3.96, 1.11, 5.29], "O53": [8.23, 4.2, 9.09], "O54": [4.55, 5.49, 1.16], "O55": [7.71, 6.32, 0.2], "O56": [0.66, 10.52, 7.33], "O57": [10.6, 7.63, -0.2], "O58": [1.55, 10.74, 10.7], "O59": [6.84, 0.37, 2.34], "O60": [4.86, 2.38, 2.39], "O61": [2.57, 0.8, 8.45], "O62": [7.72, 5.04, 2.74], "O63": [6.73, 0.17, 10.93], "O64": [2.75, 3.33, 4.2], "O65": [5.63, 3.45, 9.09], "O66": [1.21, 6.13, 2.27], "O67": [6.93, 8.95, 9.85], "O68": [3.42, 7.65, 3.67], "O69": [1.97, 0.9, 1.71], "O70": [6.42, 7.64, 3.71], "O71": [8.74, 7.32, 8.28], "O72": [9.57, 11.17, 3.2], "O73": [7.42, 9.04, 1.39], "O74": [0.33, 4.84, 4.98], "O75": [9.01, 3.77, 6.41], "O76": [10.92, 2.77, 2.84], "O77": [11.05, 2.01, 9.34], "O78": [1.33, 0.1, 4.44], "O79": [5.76, 7.34, 6.39], "O80": [4.69, 11.21, 0.14], "O81": [4.67, 8.66, 1.22], "O82": [0.08, 6.66, 7.31], "O83": [2.88, 4.98, 8.99], "O84": [5.43, 4.7, 4.19], "O85": [6.99, 3.3, 0.66], "O86": [9.53, 1.6, 0.71], "O87": [5.79, 12.0, 8.19], "O88": [5.74, 6.25, 9.14], "O89": [3.49, 2.55, 10.79], "O90": [9.59, 0.9, 5.74], "O91": [1.75, 3.68, 0.8], "O92": [9.65, 7.33, 2.91], "O93": [4.15, 9.03, 9.37], "O94": [0.89, 2.47, 6.62], "O95": [6.27, 4.3, 6.54], "O96": [0.7, 8.58, 4.52], "O97": [3.92, 10.51, 3.19], "O98": [3.43, 9.99, 6.46], "O99": [1.84, 6.4, 11.13], "O100": [6.57, 1.68, 5.75], "O101": [8.49, 1.46, 8.64], "O102": [3.35, 5.79, 6.27], "O103": [3.7, 3.16, 7.07], "O104": [-0.19, 5.17, 9.62], "O105": [8.58, 6.38, 5.56], "Ni106": [1.3, 6.33, 6.0]}}, "gap_in_hse06_ev": 2.21, "gap_in_r2scan_ev": 1.24, "levels": [{"charges": "+4/+3", "above_valence_edge_in_hse06_ev": 0.65, "below_conduction_edge_in_hse06_ev": 1.56, "above_valence_edge_in_r2scan_ev": -0.47, "notes_on_hse06": ["Here a carrier lies mainly on the film's atoms beyond the defect's first neighbours at charge +4, in a trap that the film has anyway or that the defect made."]}, {"charges": "+3/+2", "above_valence_edge_in_hse06_ev": 1.11, "below_conduction_edge_in_hse06_ev": 1.1, "above_valence_edge_in_r2scan_ev": 0.8}, {"charges": "+2/+1", "above_valence_edge_in_hse06_ev": 2.7, "below_conduction_edge_in_hse06_ev": -0.49, "above_valence_edge_in_r2scan_ev": 1.73, "notes_on_hse06": ["Here it lies above the conduction edge, so charge +1 is at best metastable."]}, {"charges": "+1/0", "above_valence_edge_in_hse06_ev": 2.98, "below_conduction_edge_in_hse06_ev": -0.77, "above_valence_edge_in_r2scan_ev": 1.99, "notes_on_hse06": ["Here it lies above the conduction edge, so charge 0 is at best metastable."]}], "vertical_levels": [{"from_charge": "+2", "to_charge": "+3", "above_valence_edge_in_hse06_ev": -0.45, "below_conduction_edge_in_hse06_ev": 2.66, "notes_on_hse06": ["Here it lies within the valence band."]}, {"from_charge": "+1", "to_charge": "+2", "above_valence_edge_in_hse06_ev": 1.32, "below_conduction_edge_in_hse06_ev": 0.89}, {"from_charge": "0", "to_charge": "+1", "above_valence_edge_in_hse06_ev": 1.86, "below_conduction_edge_in_hse06_ev": 0.35}], "u_by_charge_in_hse06_ev": {"+2": 1.59, "+1": 0.28}, "states_in_hse06": [{"charge": "+4", "unpaired_electrons": 2, "carriers": "some trapped elsewhere in the film", "lowest_of_the_charges_tried_at_fermi_levels": "below 0.65 eV", "formation_energy_in_r2scan_ev": -3.12, "correction_included_in_hse06_ev": 2.26, "bonds_of_the_added_Ni": "O at 1.98, O at 2.03, O at 2.05, O at 2.09, O at 2.17 Å", "new_bonds_between_anions": ["O82–O104 at 1.47 Å"], "atoms_with_most_spin": [{"atom": "Ni106", "spin": 1.72}], "trapped_pairs": [{"what": "two holes, in a new bond", "mainly_on": [{"atom": "O82", "from_the_added_atom_angstrom": 3.3, "bonds": "O at 1.47, In at 2.28, In at 2.40, In at 2.45 Å"}, {"atom": "O104", "from_the_added_atom_angstrom": 4.1, "bonds": "O at 1.47, In at 2.18, In at 2.20 Å"}]}], "other_minima": [{"uncorrected_energy_over_this_in_hse06_ev": 0.93, "unpaired_electrons": 2, "carriers": "on or beside the defect"}, {"uncorrected_energy_over_this_in_hse06_ev": 1.13, "unpaired_electrons": 4}, {"uncorrected_energy_over_this_in_hse06_ev": 1.15, "unpaired_electrons": 0, "carriers": "on or beside the defect"}], "unpaired_electrons_tried_in_either_method": [0, 2, 4], "starts": {"HSE06": 4, "r²SCAN": 26}, "largest_force_ev_per_angstrom": 0.011, "relaxed_positions_of_atoms_that_moved_over_0.15_angstrom": {"In3": [7.08, 2.65, 7.63], "In4": [1.36, 1.77, 11.28], "In7": [0.41, 5.58, 0.63], "In8": [4.94, 6.59, 4.81], "In9": [-0.11, 9.4, 11.26], "In10": [6.51, 4.91, 10.29], "In12": [1.72, 4.48, 6.93], "In16": [10.42, 1.31, 7.64], "In18": [8.98, 5.36, 7.57], "In19": [0.07, 0.74, 2.74], "In20": [10.1, 8.74, 7.81], "In24": [2.05, 7.02, 9.17], "In25": [2.05, 10.17, 8.88], "In27": [1.46, 4.02, 3.1], "In28": [6.01, 1.44, 0.66], "In29": [9.16, 2.69, 10.29], "In30": [10.44, 6.93, 4.91], "In32": [5.28, 8.26, 8.05], "In33": [0.18, 8.17, 2.6], "In35": [2.85, 9.44, 4.7], "In36": [10.66, 10.48, 5.08], "In37": [3.56, 1.31, 3.19], "In38": [5.99, 9.52, -0.11], "In39": [2.22, 1.37, 6.15], "In41": [8.2, 7.79, 10.28], "In42": [4.77, 3.05, 5.35], "O43": [6.86, 10.21, 4.71], "O45": [0.72, 8.55, 9.53], "O46": [10.69, 10.18, 1.19], "O48": [9.6, 8.8, 5.76], "O50": [9.21, 9.68, 9.55], "O52": [4.05, 0.99, 5.23], "O54": [4.53, 5.46, 0.99], "O55": [7.72, 6.44, 0.11], "O56": [0.2, 10.5, 7.73], "O57": [10.55, 7.55, 0.07], "O58": [1.41, 10.88, 10.81], "O60": [4.85, 2.43, 2.09], "O61": [2.66, 0.65, 8.05], "O64": [2.76, 2.97, 4.25], "O65": [5.46, 3.5, 9.08], "O66": [1.43, 6.06, 2.55], "O67": [6.49, 8.91, 9.69], "O71": [8.86, 7.18, 8.43], "O74": [0.65, 5.11, 5.13], "O75": [8.85, 3.66, 6.38], "O77": [10.98, 2.3, 9.39], "O78": [1.31, -0.05, 4.77], "O79": [5.98, 7.12, 6.46], "O82": [0.39, 6.81, 7.46], "O83": [2.71, 5.11, 8.82], "O88": [5.42, 6.34, 9.13], "O89": [3.17, 2.52, 10.59], "O93": [3.43, 8.6, 9.03], "O94": [0.64, 2.57, 6.83], "O96": [1.0, 8.28, 4.63], "O98": [4.12, 9.46, 6.3], "O99": [1.69, 6.29, 11.13], "O102": [3.29, 5.79, 6.06], "O103": [3.46, 3.12, 7.04], "O104": [0.06, 5.48, 7.98], "Ni106": [2.05, 6.48, 4.58]}}, {"charge": "+3", "unpaired_electrons": 1, "carriers": "on or beside the defect", "lowest_of_the_charges_tried_at_fermi_levels": "above 0.65 eV and below 1.11 eV", "formation_energy_in_r2scan_ev": -3.59, "correction_included_in_hse06_ev": 1.32, "bonds_of_the_added_Ni": "O at 1.83, O at 1.85, O at 1.87, O at 1.91, O at 2.08 Å", "atoms_with_most_spin": [{"atom": "Ni106", "spin": 0.94}, {"atom": "O96", "spin": 0.11, "from_the_added_atom_angstrom": 2.1, "bonds": "Ni at 2.08, In at 2.13, In at 2.24, In at 2.27 Å"}], "other_minima": [{"uncorrected_energy_over_this_in_hse06_ev": 0.08, "unpaired_electrons": 1}, {"uncorrected_energy_over_this_in_hse06_ev": 0.47, "unpaired_electrons": 3}, {"uncorrected_energy_over_this_in_hse06_ev": 1.48, "unpaired_electrons": 1, "carriers": "some spread over the cell"}, {"uncorrected_energy_over_this_in_hse06_ev": 1.48, "unpaired_electrons": 3, "carriers": "some away from the defect"}], "unpaired_electrons_tried_in_either_method": [1, 3], "starts": {"HSE06": 5, "r²SCAN": 28}, "largest_force_ev_per_angstrom": 0.013, "relaxed_positions_of_atoms_that_moved_over_0.15_angstrom": {"In1": [3.28, 7.16, 1.4], "In3": [7.41, 2.79, 7.63], "In5": [4.99, 5.16, 7.8], "In6": [4.23, 2.07, 8.73], "In7": [0.47, 5.56, 0.14], "In11": [10.19, 2.65, 5.0], "In12": [2.09, 4.09, 5.85], "In16": [10.35, 0.71, 7.88], "In18": [9.55, 5.39, 7.68], "In24": [1.51, 6.48, 8.86], "In27": [1.12, 4.0, 2.61], "In29": [9.43, 2.7, 10.37], "In30": [10.39, 6.99, 4.78], "In40": [3.01, 4.64, 10.9], "In42": [5.07, 2.97, 5.39], "O47": [10.34, 4.23, 0.59], "O51": [6.78, 9.52, 7.26], "O53": [8.42, 4.15, 9.23], "O54": [4.64, 5.53, 1.05], "O55": [7.96, 6.18, 0.26], "O64": [2.63, 3.35, 3.91], "O65": [5.77, 3.45, 9.0], "O66": [1.38, 6.17, 2.33], "O68": [3.35, 7.52, 3.59], "O74": [0.61, 5.25, 4.67], "O78": [1.21, -0.07, 4.46], "O79": [5.54, 7.04, 6.57], "O83": [3.21, 5.38, 8.91], "O87": [5.71, 11.85, 8.22], "O88": [6.07, 6.29, 9.21], "O89": [3.52, 2.64, 10.62], "O91": [1.88, 3.71, 0.62], "O94": [0.95, 2.49, 6.43], "O95": [6.44, 4.26, 6.52], "O96": [0.9, 8.24, 4.41], "O102": [2.91, 6.01, 5.62], "O103": [3.8, 3.48, 6.98], "O104": [0.04, 5.11, 9.52], "Ni106": [1.93, 6.45, 4.14]}}, {"charge": "+2", "unpaired_electrons": 2, "carriers": "on or beside the defect", "lowest_of_the_charges_tried_at_fermi_levels": "above 1.11 eV", "formation_energy_in_r2scan_ev": -2.79, "correction_included_in_hse06_ev": 0.77, "bonds_of_the_added_Ni": "O at 1.98, O at 2.01, O at 2.09, O at 2.09, O at 2.12 Å", "atoms_with_most_spin": [{"atom": "Ni106", "spin": 1.72}], "other_minima": [{"uncorrected_energy_over_this_in_hse06_ev": 0.11, "unpaired_electrons": 2}], "unpaired_electrons_tried_in_either_method": [0, 2], "starts": {"HSE06": 2, "r²SCAN": 16}, "largest_force_ev_per_angstrom": 0.011, "relaxed_positions_of_atoms_that_moved_over_0.15_angstrom": {"In8": [4.87, 6.57, 4.74], "In11": [10.19, 2.7, 4.99], "In27": [1.26, 4.06, 2.84], "In30": [10.37, 6.91, 4.82], "O47": [10.06, 4.28, 0.4], "O66": [1.37, 6.14, 2.39], "O74": [0.57, 5.13, 4.87], "O78": [1.25, -0.05, 4.47], "O83": [2.92, 5.13, 8.91], "O96": [0.89, 8.32, 4.51], "O102": [3.2, 5.84, 5.91], "Ni106": [1.95, 6.52, 4.39]}}, {"charge": "+1", "unpaired_electrons": 1, "carriers": "on or beside the defect", "formation_energy_in_r2scan_ev": -1.05, "correction_included_in_hse06_ev": 0.27, "bonds_of_the_added_Ni": "O at 2.00, O at 2.06, O at 2.12, O at 2.23 Å", "atoms_with_most_spin": [{"atom": "Ni106", "spin": 1.03}], "other_minima": [{"uncorrected_energy_over_this_in_hse06_ev": -0.08, "unpaired_electrons": 3, "carriers": "some away from the defect"}, {"uncorrected_energy_over_this_in_hse06_ev": 0.15, "unpaired_electrons": 1}], "unpaired_electrons_tried_in_either_method": [1, 3], "starts": {"HSE06": 3, "r²SCAN": 16}, "largest_force_ev_per_angstrom": 0.023, "relaxed_positions_of_atoms_that_moved_over_0.15_angstrom": {"In18": [9.27, 5.35, 7.7], "In30": [10.41, 6.82, 4.77], "O68": [3.3, 7.56, 3.78], "O82": [0.53, 6.98, 7.08], "O104": [-0.18, 5.26, 9.5], "Ni106": [1.96, 7.19, 5.53]}}, {"charge": "0", "unpaired_electrons": 0, "carriers": "on or beside the defect", "formation_energy_in_r2scan_ev": 0.94, "bonds_of_the_added_Ni": "O at 1.81, O at 1.83, In at 2.46, In at 2.47 Å", "other_minima": [{"uncorrected_energy_over_this_in_hse06_ev": -0.14, "unpaired_electrons": 2, "carriers": "some away from the defect"}], "unpaired_electrons_tried_in_either_method": [0, 2], "starts": {"HSE06": 2, "r²SCAN": 18}, "largest_force_ev_per_angstrom": 0.005, "relaxed_positions_of_atoms_that_moved_over_0.15_angstrom": {"In24": [1.59, 6.4, 9.11], "In40": [2.95, 4.5, 11.22], "O82": [0.16, 6.85, 7.14], "O83": [3.13, 4.99, 9.22], "O88": [5.93, 6.27, 9.07], "O102": [3.52, 5.84, 6.25], "Ni106": [1.89, 6.51, 6.68]}}]}